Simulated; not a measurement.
{"formula": "Sc3Pd2In", "space_group": "P4/mmm", "property": "Bader charges", "method": {"name": "r²SCAN, with Bader's analysis of the density", "program": "our DFT code", "known_error": "In our tests on over 100 crystals, our DFT code's and VASP's mean charges of an element differed by 0.01 e in the median, and by about 0.3 e at most, in perchlorates, where our DFT code's match a calculation with all the electrons."}, "notes": ["Sites are numbered by element in the order of the structure's list, and are given only where an element's atoms differ by 0.05 e or more.", "A Bader charge is not an oxidation state: in a salt it's usually smaller, and in an alloy it also counts how the atoms share the space.", "Our own script averages the atoms' charges, and gives any maximum of the density on a bond between two like atoms of a non-metal or metalloid to those atoms.", "Electrons between the atoms, as in an electride, count as an atom's unless the density has a maximum there."], "structure": {"cell": {"a": 3.316, "c": 10.605}, "sites": [["Sc", "1a", 0, 0, 0], ["Sc", "2g", 0, 0, 0.3069], ["Pd", "2h", 0.5, 0.5, 0.1582], ["In", "1d", 0.5, 0.5, 0.5]], "relaxed_in": "r²SCAN", "starting_structure": "a calculated one from the Alexandria database"}, "values": {"mean_charges_e": {"Sc": 1.53, "Pd": -1.69, "In": -1.21}, "charges_of_unlike_sites_e": {"Sc1": 1.6, "Sc2": 1.5}, "mean_basin_volumes_Å3": {"Sc": 11.6, "Pd": 25.7, "In": 30.2}}, "ground_state": {"method": "r²SCAN", "program": "our DFT code", "energy_above_hull_meV_per_atom": 20, "magnetic_order": "none"}, "run_times": {"this_property": ["Our DFT code, r²SCAN single point with Bader charges (6 atoms, 726 k-points): 15 s on 4 vCPUs (AMD EPYC)."]}}